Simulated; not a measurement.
{"formula": "YSn3", "space_group": "Amm2", "property": "optical response and colour of a metal", "method": {"name": "r²SCAN", "program": "dft", "known_error": "In our tests on 21 metals, its reflectance near 633 nm missed the measured one by 4 percentage points in the median, but by 19 to 28 in copper, TiN and AuAl₂, and in an earlier test by 38 in VN."}, "notes": ["The spectrum is that of independent particles, without local fields or spin–orbit coupling. The free electrons' damping isn't calculated, but taken as 0.1 eV. The transitions between bands are smeared by 0.1 eV, and their lifetimes, which would smooth peaks and dips, are left out.", "A reflectance is a flat surface's at normal incidence, and the colour is that of its mirror reflection in daylight. They and ε are means over polarisations. The film is free-standing and has that mean ε, and the sunlight is AM1.5G. The sphere is far smaller than the wavelength, and a value for a range is a mean over photon energy.", "The lowest plasmon is taken as the first energy at which ε₁ rises through zero with an ε₂ under 2, or under 5 if that zero is sharp. The strongest peak of energy loss can lie far higher. Over 8 eV ε₁ often grazes zero, so the plasmon can be many eV wide, and another zero could have counted. Its energy hasn't been tested against measurement.", "The remaining notes are on the crystal's structure and ground state.", "A real form can lie above another if it is made at high pressure or temperature. DFT can also misrank two forms, as r²SCAN puts rutile above anatase, and hcp Co above bcc.", "r²SCAN puts grey tin, the reference for Sn, about 0.1 eV per atom too far below white tin, the metal (against the real difference in Mehl et al., arXiv:2010.07168). So a metal's formation energy can be about 0.1 eV too high for each Sn atom, as our fit to measured intermetallics also finds, with a wide scatter. That changes its energy above the hull only where elemental Sn is a competing phase."], "caution": "The crystal's structure or ground state is in some doubt; see the notes after the results.", "values": {"unscreened_plasma_energy_of_free_electrons_eV": 4.49, "least_unscreened_plasma_energy_over_polarisations_eV": 3.22, "polarisation_of_plasmon_and_onset": "along b", "lowest_plasmon_eV": 13.91, "interband_onset_eV": null, "reflectance_percent": {"450 nm": 67, "550 nm": 69, "633 nm": 68, "650 nm": 68}, "permittivity_at_633_nm": {"ε1": -12, "ε2": 26}, "interband_ε2": {"0.5 eV": 107, "0.75 eV": 80, "1 eV": 68, "1.25 eV": 50, "1.5 eV": 37, "2 eV": 26, "3 eV": 14, "5 eV": 6.2}, "plasmonic_quality_−ε1/ε2_at_633_nm": 0.45, "colour_CIELAB": {"L*": 86, "a*": -1, "b*": 1, "C*": 2}, "sunlight_absorbed_by_an_opaque_piece_percent": 29, "daylight_through_a_10_nm_film_percent": 16, "width_of_hyperbolic_range_eV": 0.0, "absorption_of_a_small_sphere_in_water_um2_per_um3": {"400 to 700 nm": 12, "700 to 1350 nm": 2.9}, "mean_interband_ε2_from_800_to_2500_nm": 65}, "structure": {"cell": {"a": 4.415, "b": 4.407, "c": 22.212}, "sites": [["Y", "2a", 0, 0, 0], ["Y", "2b", 0.5, 0, 0.2726], ["Sn", "2a", 0, 0, 0.1509], ["Sn", "2a", 0, 0, 0.3875], ["Sn", "2a", 0, 0, 0.7644], ["Sn", "2b", 0.5, 0, 0.526], ["Sn", "2b", 0.5, 0, 0.6581], ["Sn", "2b", 0.5, 0, 0.8881]], "relaxed_in": "r²SCAN", "starting_structure": "a calculated one from the Materials Project"}, "ground_state": {"method": "r²SCAN", "program": "dft", "energy_above_hull_meV_per_atom": 118, "magnetic_order": "none"}, "notes_on_the_results": {"notes": ["The free electrons' plasma energy is 4.49 eV (4.9 along a, 5.1 along b and 3.2 along c). The plasmon is given for light polarised along b, where the crystal conducts best. With the transitions between bands, the lowest plasmon lies at 13.91 eV, where that polarisation's ε₁ rises through zero and ε₂, with the free electrons' part, is 0.16.", "For light polarised along b, the ε₂ of the transitions between bands is already over 1 at 0.3 eV, the lowest energy that is looked at, so no onset is given. A clear window, in which it stays under 1 just above the plasmon, is looked for only where the plasmon lies under 5 eV.", "At 633 nm, depending on the polarisation, it reflects 69% along a, 69% along b and 65% along c, a contrast of 4 points.", "The absorption of a small sphere of it in water has no strong, clear peak between 0.5 and 5 eV, but rises to 81 μm² per μm³ by 5 eV. The sphere's plasmon needs ε₁ near −3.5 and a small ε₂.", "From 0.40 eV to 0.89 eV, ε₁ is negative for one polarisation and positive for another. But to count as hyperbolic it has to be larger in size than ε₂ in both, and no such range is 0.05 eV wide. Within that stretch it comes nearest at 0.62 eV, where ε is −39 + 99i along a, −72 + 96i along b and 24 + 87i along c.", "The remaining notes are on the crystal's structure and ground state.", "Another structure of this formula, one built by analogy with a form of YGe₃, in space group Cmcm, lies 113 meV per atom below the crystal."]}, "run_times": {"this_property": ["r²SCAN single point with independent-particle optics (8 atoms, 280 k-points, 70 empty bands): 21 min on 4 vCPUs (AMD EPYC)."]}}